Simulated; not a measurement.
{"material": "NbN on ZnS(001)", "family": "semiconductors under one contact", "design": {"semiconductor": "ZnS", "face": "(001)", "contact": "NbN"}, "name": "NbN on ZnS(001)", "semiconductor": "ZnS", "semiconductor_face": "(001)", "contact": "NbN", "contact_structure": "rock salt", "contact_space_group": "Fm-3m", "spin": "none, so any magnetic order is left out", "terminating_element": null, "segregated_element": null, "method": "Periodic cells of alternating semiconductor and contact, each with two interfaces and its own orientation of the contact, which takes the strain. The learned potential PET-MAD chose each cell's endings and arrangement. Our DFT code then relaxed all but the semiconductor's middle in r²SCAN (PAW, 480 eV). A barrier joins r²SCAN's Fermi level to the bulk's HSE06 band edges through the electrostatic potential in that middle, with spin–orbit coupling in the valence edge. It and the interface energy are means of the cell's two interfaces. The interface energy is against the bulk semiconductor and a bulk supercell of the strained contact that is free to distort, at the chemical potentials given, which are in the middle of any range that is left free, and against the pure element for any added atoms. That supercell has the area in which the cell was searched, and is at least 8 Å thick. The interface energy with no reservoir has each cell at the potentials that favour it least, of those that the two crystals allow. A relaxation has settled once its forces are under 0.12 eV/Å and the next step promises under 0.03 eV, or once they are under 0.35 eV/Å and two steps have gained under 0.03 eV.", "check_against_measurements": {"summary": "The calculated electron barriers were compared with 84 published values, for cleanly laid metals and a few silicides on 16 semiconductors, and their difference between two semiconductors under one contact was 0.42 eV off (root mean square), or 0.38 eV without two partly finished cases. Diamond, SiC, GaN and ZnO were then set aside, as their barriers had been 0.6 to 1.2 eV off in separate checks of changing the contact, and on the other eleven it was 0.30 eV off, against 0.58 eV for predicting none, with barriers that were 0.16 eV too low on average, and nearly 0.4 eV on ZnS, ZnTe and CdTe. The difference between two contacts on one III–V crystal was worse than predicting none, and so was that between two nitrides or other such compounds on Si or Ge. On Ge, counting a later comparison, six of the seven contacts that were calculated under 0.35 eV measure 0.49 to 0.60. The ordered alloys, InAs, GaSb, AlSb, AlP, BP, BAs, BeTe, CdSe, the polar faces of CdS, compound contacts on any of these but Si and Ge, hole barriers, interface energies and the effect of changing the face are unchecked.", "properties": {"electron barrier": {"bar": "missed, with an error in a change of 0.42 eV, against a bar of 0.40 and 1.50 for predicting no change, once two partly finished cases are counted", "least_change_taken_as_resolved": "0.45 eV"}}, "failed": {"a barrier's change between two contacts on one III–V crystal": "an error in a change of 0.22 eV, against a bar of 0.40 and 0.17 for predicting no change", "a barrier's change between two nitrides or other such compounds on Si or Ge": "an error in a change of 0.36 eV, against a bar of 0.40 and 0.26 for predicting no change"}}, "notes": ["every interface is clean and at 0 K; the search lets the outer 3 to 4 Å of each crystal mix, which for a reactive metal can take up most or all of the contact, as that may be only 11 Å thick", "the search is short and can miss the lowest arrangement, and the barriers have no image lowering or band bending", "the k-mesh is shifted to leave out the zone's centre, so states at a band's very edge aren't sampled; a negative barrier means that the Fermi level lies in the band, and its size is rough", "VASP supplied the band edges' small steps from the k-mesh to the true extrema, and the spin–orbit shift"], "caution": "Some of these results are doubtful; see the notes after them.", "electron_barrier_eV": 0.91, "hole_barrier_eV": 2.45, "hse06_band_gap_eV": 3.36, "interface_energy_J_per_m2": 0.54, "interface_energy_with_no_reservoir_J_per_m2": 1.57, "values_are": "means over the cells", "cells_without_a_result": 0, "barrier_standard_error_eV": 0.4, "barrier_standard_error_is": "from these cells' scatter", "chemical_potentials_against_the_elements_eV": {"Zn": -0.98, "S": -0.98, "Nb": -1.11, "N": -1.11}, "cells": [{"contact_face": "(111)", "contact_strains_percent": [3.6, -0.3], "area_angstrom2": 43.5, "formula": "N25Nb28S29Zn24", "electron_barrier_eV": 0.51, "hole_barrier_eV": 2.85, "interface_energy_J_per_m2": 0.54, "rough_electron_barriers_at_the_semiconductors_upper_and_lower_faces_from_the_field_in_its_middle_eV": null, "k_mesh": [6, 4, 1], "largest_force_eV_per_angstrom": 0.098, "relaxation_settled": true, "thickest_mixed_layer_angstrom": 0.0, "contact_atoms": 53, "contact_atoms_over_3.6_angstrom_from_the_semiconductors": 35, "structure_from_the_learned_potential": {"lattice_angstrom": [[3.81, 3.81, 0.0], [-7.62, 3.81, 0.0], [-3.389, 0.65, 38.039]], "species": ["Nb", "Nb", "Nb", "Nb", "Nb", "N", "N", "N", "N", "N", "Nb", "Nb", "Nb", "S", "S", "S", "Zn", "Zn", "Zn", "S", "S", "S", "Zn", "Zn", "Zn", "S", "S", "S", "Zn", "Zn", "Zn", "S", "S", "S", "Zn", "Zn", "Zn", "S", "S", "S", "Zn", "Zn", "Zn", "S", "S", "S", "Zn", "Zn", "Zn", "S", "S", "S", "Zn", "Zn", "Zn", "S", "S", "S", "Zn", "Zn", "Zn", "S", "S", "S", "S", "S", "Nb", "Nb", "Nb", "Nb", "Nb", "N", "N", "N", "N", "N", "Nb", "Nb", "Nb", "Nb", "Nb", "N", "N", "N", "N", "N", "Nb", "Nb", "Nb", "Nb", "Nb", "N", "N", "N", "N", "N", "Nb", "Nb", "Nb", "Nb", "Nb", "N", "N", "N", "N", "N"], "cartesian_positions_angstrom": [[-2.244, 3.765, -14.308], [0.119, 1.351, -14.192], [-4.553, 6.082, -14.125], [-5.388, 2.856, -14.115], [0.739, 4.371, -14.11], [-3.507, 2.408, -13.129], [-0.507, 3.161, -13.044], [2.486, 3.96, -12.885], [-2.748, 5.422, -12.93], [-5.766, 4.676, -12.904], [-1.699, 1.978, -12.012], [-3.972, 4.138, -11.97], [-3.381, 7.273, -11.909], [-3.729, 2.118, -10.229], [-0.015, 1.608, -10.185], [-3.867, 5.702, -10.0], [-1.81, 5.721, -8.785], [-1.916, 1.895, -8.754], [1.822, 1.914, -8.698], [-1.858, 3.824, -7.445], [-5.712, 3.795, -7.406], [1.863, 3.815, -7.408], [-3.784, 3.815, -6.074], [-0.011, -0.008, -6.064], [-0.011, 3.812, -6.036], [-3.81, 5.715, -4.714], [0.0, 1.905, -4.714], [0.0, 5.715, -4.714], [-1.905, 1.905, -3.368], [-1.905, 5.715, -3.368], [-5.715, 5.715, -3.368], [-1.905, 3.81, -2.021], [-5.715, 3.81, -2.021], [1.905, 3.81, -2.021], [0.0, 0.0, -0.674], [0.0, 3.81, -0.674], [-3.81, 3.81, -0.674], [0.0, 1.905, 0.674], [0.0, 5.715, 0.674], [-3.81, 5.715, 0.674], [-1.905, 5.715, 2.021], [1.905, 1.905, 2.021], [-1.905, 1.905, 2.021], [-5.715, 3.81, 3.368], [1.905, 3.81, 3.368], [-1.905, 3.81, 3.368], [0.0, 3.81, 4.714], [-3.81, 3.81, 4.714], [-3.81, 7.62, 4.714], [0.004, 5.714, 6.097], [-3.804, 5.713, 6.09], [-0.009, 1.907, 6.096], [-5.715, 5.685, 7.396], [-1.9, 5.732, 7.409], [-1.908, 1.912, 7.42], [1.922, 3.782, 8.769], [-1.95, 3.837, 8.816], [-5.688, 3.807, 8.818], [-3.801, 7.493, 10.111], [-0.023, 3.793, 10.108], [-3.81, 3.914, 10.303], [-4.131, 5.778, 11.861], [0.371, 1.227, 11.995], [-4.869, 2.665, 12.056], [1.134, 4.258, 12.087], [-1.829, 3.457, 12.11], [1.72, 2.447, 13.616], [-2.857, 7.047, 13.628], [-3.623, 3.999, 13.717], [-1.336, 1.701, 13.709], [-0.584, 4.746, 13.76], [-4.146, 5.799, 14.847], [0.457, 1.183, 14.996], [1.259, 4.213, 14.978], [-4.93, 2.73, 15.043], [-1.886, 3.475, 15.074], [-5.317, 4.588, 16.287], [2.954, 3.555, 16.306], [-2.587, 5.28, 16.321], [-0.029, 3.089, 16.343], [-3.135, 2.079, 16.39], [-2.823, 7.126, 17.531], [-3.698, 3.829, 17.583], [-1.247, 1.608, 17.384], [1.569, 2.384, 17.604], [-0.812, 4.766, 17.584], [1.13, 4.265, 18.66], [0.245, 1.142, 18.928], [-5.029, 2.65, 18.978], [-1.924, 3.243, 18.739], [-4.179, 5.729, 18.618], [2.8, 3.53, 20.063], [-5.48, 4.52, 19.932], [-3.206, 2.091, 20.057], [-0.164, 3.049, 20.028], [-2.544, 5.067, 20.057], [-0.744, 4.781, 21.331], [-1.395, 1.581, 21.183], [-2.924, 7.009, 21.269], [-3.925, 3.794, 21.28], [1.461, 2.225, 21.296], [1.045, 4.073, 22.485], [0.115, 1.061, 22.617], [-5.116, 2.572, 22.664], [-2.046, 3.341, 22.501], [-4.263, 5.675, 22.47]]}, "structure_relaxed_in_r2scan": {"lattice_angstrom": [[3.81, 3.81, 0.0], [-7.62, 3.81, 0.0], [-3.133, 0.805, 37.993]], "species": ["Nb", "Nb", "Nb", "Nb", "Nb", "N", "N", "N", "N", "N", "Nb", "Nb", "Nb", "S", "S", "S", "Zn", "Zn", "Zn", "S", "S", "S", "Zn", "Zn", "Zn", "S", "S", "S", "Zn", "Zn", "Zn", "S", "S", "S", "Zn", "Zn", "Zn", "S", "S", "S", "Zn", "Zn", "Zn", "S", "S", "S", "Zn", "Zn", "Zn", "S", "S", "S", "Zn", "Zn", "Zn", "S", "S", "S", "Zn", "Zn", "Zn", "S", "S", "S", "S", "S", "Nb", "Nb", "Nb", "Nb", "Nb", "N", "N", "N", "N", "N", "Nb", "Nb", "Nb", "Nb", "Nb", "N", "N", "N", "N", "N", "Nb", "Nb", "Nb", "Nb", "Nb", "N", "N", "N", "N", "N", "Nb", "Nb", "Nb", "Nb", "Nb", "N", "N", "N", "N", "N"], "cartesian_positions_angstrom": [[-2.263, 3.722, -14.28], [0.077, 1.378, -14.193], [-4.524, 6.073, -14.102], [-5.39, 2.747, -14.11], [0.632, 4.32, -14.132], [-3.54, 2.4, -13.136], [-0.508, 3.162, -13.017], [2.439, 3.984, -12.911], [-2.68, 5.396, -12.853], [-5.786, 4.543, -12.912], [-1.748, 1.989, -12.035], [-3.974, 4.154, -11.948], [-3.454, 7.245, -11.907], [-3.728, 2.124, -10.196], [-0.03, 1.646, -10.178], [-3.84, 5.709, -9.957], [-1.784, 5.72, -8.782], [-1.902, 1.901, -8.768], [1.802, 1.914, -8.738], [-1.863, 3.816, -7.424], [-5.717, 3.805, -7.401], [1.863, 3.814, -7.401], [-3.791, 3.817, -6.089], [-0.013, -0.009, -6.079], [-0.008, 3.812, -6.043], [-3.81, 5.715, -4.714], [0.0, 1.905, -4.714], [0.0, 5.715, -4.714], [-1.905, 1.905, -3.368], [-1.905, 5.715, -3.368], [-5.715, 5.715, -3.368], [-1.905, 3.81, -2.021], [-5.715, 3.81, -2.021], [1.905, 3.81, -2.021], [0.0, 0.0, -0.674], [0.0, 3.81, -0.674], [-3.81, 3.81, -0.674], [0.0, 1.905, 0.674], [0.0, 5.715, 0.674], [-3.81, 5.715, 0.674], [-1.905, 5.715, 2.021], [1.905, 1.905, 2.021], [-1.905, 1.905, 2.021], [-5.715, 3.81, 3.368], [1.905, 3.81, 3.368], [-1.905, 3.81, 3.368], [0.0, 3.81, 4.714], [-3.81, 3.81, 4.714], [-3.81, 7.62, 4.714], [-0.003, 5.714, 6.07], [-3.809, 5.714, 6.066], [-0.017, 1.906, 6.074], [-5.722, 5.698, 7.392], [-1.904, 5.734, 7.408], [-1.922, 1.906, 7.42], [1.899, 3.784, 8.759], [-1.945, 3.834, 8.785], [-5.688, 3.817, 8.782], [-3.796, 7.53, 10.086], [-0.036, 3.735, 10.164], [-3.786, 3.923, 10.28], [-4.088, 5.826, 11.791], [0.442, 1.285, 11.936], [-4.798, 2.666, 11.985], [1.238, 4.308, 12.068], [-1.708, 3.484, 12.066], [1.8, 2.493, 13.578], [-2.771, 7.09, 13.544], [-3.545, 4.035, 13.609], [-1.245, 1.738, 13.691], [-0.489, 4.786, 13.722], [-4.044, 5.82, 14.746], [0.577, 1.211, 14.944], [1.326, 4.235, 15.002], [-4.807, 2.799, 14.954], [-1.793, 3.531, 15.001], [-5.194, 4.595, 16.209], [3.222, 3.563, 16.279], [-2.501, 5.415, 16.268], [0.029, 3.086, 16.353], [-2.946, 2.22, 16.368], [-2.625, 7.17, 17.578], [-3.569, 3.995, 17.533], [-1.123, 1.581, 17.47], [1.795, 2.413, 17.499], [-0.635, 4.922, 17.408], [1.191, 4.22, 18.555], [0.581, 1.215, 18.94], [-4.736, 2.712, 18.936], [-1.713, 3.449, 18.562], [-3.978, 5.839, 18.688], [2.936, 3.72, 19.991], [-5.184, 4.509, 20.01], [-2.864, 2.146, 19.899], [-0.058, 3.099, 19.998], [-2.308, 5.236, 20.011], [-0.483, 4.968, 21.226], [-1.2, 1.704, 21.218], [-2.828, 7.177, 21.246], [-3.546, 3.788, 21.232], [1.657, 2.342, 21.186], [1.236, 4.206, 22.489], [0.361, 1.235, 22.625], [-4.92, 2.74, 22.577], [-1.744, 3.515, 22.527], [-4.068, 5.76, 22.406]]}}, {"contact_face": "(111)", "contact_strains_percent": [-0.3, -4.0], "area_angstrom2": 72.6, "formula": "N45Nb45S45Zn40", "electron_barrier_eV": 1.31, "hole_barrier_eV": 2.05, "interface_energy_J_per_m2": 0.54, "rough_electron_barriers_at_the_semiconductors_upper_and_lower_faces_from_the_field_in_its_middle_eV": null, "k_mesh": [6, 2, 1], "largest_force_eV_per_angstrom": 0.115, "relaxation_settled": true, "thickest_mixed_layer_angstrom": 0.0, "contact_atoms": 90, "contact_atoms_over_3.6_angstrom_from_the_semiconductors": 64, "structure_from_the_learned_potential": {"lattice_angstrom": [[3.81, 3.81, 0.0], [-11.43, 7.62, 0.0], [6.755, -2.218, 37.852]], "species": ["Nb", "Nb", "Nb", "Nb", "Nb", "Nb", "Nb", "Nb", "Nb", "N", "N", "N", "N", "N", "N", "N", "N", "N", "Nb", "Nb", "Nb", "Nb", "Nb", "S", "S", "S", "S", "S", "Zn", "Zn", "Zn", "Zn", "Zn", "S", "S", "S", "S", "S", "Zn", "Zn", "Zn", "Zn", "Zn", "S", "S", "S", "S", "S", "Zn", "Zn", "Zn", "Zn", "Zn", "S", "S", "S", "S", "S", "Zn", "Zn", "Zn", "Zn", "Zn", "S", "S", "S", "S", "S", "Zn", "Zn", "Zn", "Zn", "Zn", "S", "S", "S", "S", "S", "Zn", "Zn", "Zn", "Zn", "Zn", "S", "S", "S", "S", "S", "Zn", "Zn", "Zn", "Zn", "Zn", "S", "S", "S", "S", "S", "Zn", "Zn", "Zn", "Zn", "Zn", "S", "S", "S", "S", "S", "Nb", "Nb", "Nb", "Nb", "N", "N", "N", "N", "N", "N", "N", "N", "N", "Nb", "Nb", "Nb", "Nb", "Nb", "Nb", "Nb", "Nb", "Nb", "N", "N", "N", "N", "N", "N", "N", "N", "N", "Nb", "Nb", "Nb", "Nb", "Nb", "Nb", "Nb", "Nb", "Nb", "N", "N", "N", "N", "N", "N", "N", "N", "N", "Nb", "Nb", "Nb", "Nb", "Nb", "Nb", "Nb", "Nb", "Nb", "N", "N", "N", "N", "N", "N", "N", "N", "N"], "cartesian_positions_angstrom": [[-2.062, 7.226, -14.457], [-7.924, 5.499, -14.401], [-10.114, 7.681, -14.337], [0.148, 4.977, -14.25], [-0.801, 2.17, -14.228], [2.059, 2.844, -14.21], [-7.243, 8.289, -14.242], [-2.992, 4.095, -14.222], [-5.187, 6.204, -14.249], [-7.521, 10.118, -13.152], [-3.323, 5.935, -13.201], [-4.215, 2.928, -13.091], [-8.438, 7.135, -13.045], [-5.443, 8.013, -13.056], [-6.312, 5.002, -13.007], [-1.274, 3.809, -12.923], [0.949, 1.61, -12.91], [1.797, 4.648, -12.928], [-1.586, 5.598, -12.021], [-5.726, 9.732, -11.975], [-3.738, 7.697, -11.967], [-0.326, 0.355, -11.929], [0.424, 3.379, -11.863], [-7.607, 9.779, -10.194], [-3.646, 5.774, -10.235], [-7.747, 5.63, -10.176], [0.029, 5.351, -10.153], [-0.074, 1.861, -9.943], [-5.647, 5.73, -8.904], [-9.464, 9.53, -8.73], [-5.774, 9.549, -8.701], [-1.886, 5.682, -8.723], [-1.999, 1.912, -8.641], [-5.691, 3.845, -7.489], [-5.725, 7.589, -7.468], [-9.484, 7.644, -7.397], [1.901, 3.792, -7.371], [-1.949, 3.81, -7.367], [-11.41, 7.626, -6.049], [-3.798, 7.622, -6.098], [-7.585, 7.611, -6.048], [-0.016, 3.802, -6.041], [-3.856, 3.817, -6.041], [0.0, 1.905, -4.714], [-7.62, 5.715, -4.714], [-7.62, 9.525, -4.714], [0.0, 5.715, -4.714], [-3.81, 5.715, -4.714], [-5.715, 9.525, -3.368], [-1.905, 5.715, -3.368], [-5.715, 5.715, -3.368], [-9.525, 9.525, -3.368], [-1.905, 1.905, -3.368], [-9.525, 7.62, -2.021], [-1.905, 7.62, -2.021], [-5.715, 7.62, -2.021], [1.905, 3.81, -2.021], [-1.905, 3.81, -2.021], [-3.81, 7.62, -0.674], [0.0, 3.81, -0.674], [-3.81, 3.81, -0.674], [-7.62, 7.62, -0.674], [0.0, 0.0, -0.674], [-7.62, 5.715, 0.674], [0.0, 5.715, 0.674], [-3.81, 5.715, 0.674], [-7.62, 9.525, 0.674], [0.0, 1.905, 0.674], [-1.905, 5.715, 2.021], [-9.525, 9.525, 2.021], [-1.905, 1.905, 2.021], [-5.715, 5.715, 2.021], [-5.715, 9.525, 2.021], [-1.905, 7.62, 3.368], [1.905, 3.81, 3.368], [-1.905, 3.81, 3.368], [-5.715, 7.62, 3.368], [-9.525, 7.62, 3.368], [0.0, 3.81, 4.714], [-7.62, 7.62, 4.714], [0.0, 0.0, 4.714], [-3.81, 3.81, 4.714], [-3.81, 7.62, 4.714], [0.002, 5.72, 6.062], [-7.606, 9.521, 6.074], [0.034, 1.903, 6.055], [-3.839, 5.719, 6.05], [-7.638, 5.711, 6.065], [-1.933, 5.749, 7.374], [-1.87, 1.899, 7.381], [-5.737, 5.732, 7.416], [-9.505, 9.502, 7.444], [-5.715, 9.493, 7.464], [-1.911, 3.833, 8.688], [1.944, 3.828, 8.75], [-9.463, 7.596, 8.794], [-1.97, 7.631, 8.759], [-5.739, 7.577, 8.83], [-3.827, 3.793, 9.976], [0.005, 3.939, 10.008], [-7.56, 11.3, 10.103], [-3.857, 7.736, 10.17], [-7.624, 7.505, 10.287], [-0.091, 1.971, 11.22], [-3.604, 5.625, 11.474], [-0.043, 5.827, 11.5], [-7.541, 9.487, 11.506], [-7.619, 5.627, 11.681], [-1.764, 5.097, 13.159], [-4.654, 4.331, 13.274], [-5.894, 9.237, 13.351], [0.431, 2.683, 13.39], [-2.194, 6.751, 14.161], [0.051, 4.482, 14.283], [-3.022, 3.709, 14.279], [-7.103, 8.002, 14.386], [-10.112, 7.018, 14.378], [-5.14, 5.809, 14.45], [-0.785, 1.578, 14.45], [2.094, 2.402, 14.4], [-4.288, 8.772, 14.544], [-8.306, 6.814, 15.591], [-6.414, 4.446, 15.581], [-0.501, 6.174, 15.516], [1.808, 4.172, 15.598], [-1.355, 3.385, 15.532], [-5.483, 7.434, 15.691], [-3.293, 5.493, 15.586], [-7.728, 9.646, 15.643], [-10.476, 8.651, 15.626], [-5.893, 9.27, 16.868], [-6.795, 6.124, 17.001], [3.496, 3.762, 16.984], [-8.846, 8.326, 17.092], [-2.555, 2.073, 16.806], [0.367, 2.849, 16.896], [-4.554, 4.175, 16.872], [-1.671, 4.955, 17.015], [-3.793, 7.06, 17.088], [2.147, 2.563, 18.158], [-10.141, 6.971, 18.385], [0.156, 4.621, 18.229], [-0.967, 1.576, 18.261], [-1.955, 6.728, 18.218], [-2.97, 3.578, 18.31], [-4.353, 8.792, 18.338], [-5.126, 5.758, 18.374], [-7.028, 7.94, 18.233], [-7.724, 9.542, 19.589], [-8.325, 6.735, 19.596], [1.715, 4.063, 19.705], [0.866, 1.236, 19.414], [-0.461, 6.187, 19.689], [-1.124, 3.355, 19.512], [-6.427, 4.413, 19.62], [-3.276, 5.41, 19.425], [-5.452, 7.508, 19.68], [0.423, 2.727, 20.96], [3.557, 3.73, 20.86], [-1.789, 4.878, 20.904], [-2.449, 2.098, 20.803], [-3.817, 6.882, 20.95], [-4.568, 4.211, 20.847], [-5.915, 9.315, 20.808], [-6.626, 6.164, 20.846], [-9.019, 8.312, 20.904], [2.245, 2.477, 22.165], [-10.092, 6.988, 22.321], [0.054, 4.572, 22.094], [-0.935, 1.49, 22.218], [-2.016, 6.685, 22.172], [-3.001, 3.653, 22.286], [-4.208, 8.718, 22.141], [-5.151, 5.771, 22.347], [-7.17, 7.91, 22.156]]}, "structure_relaxed_in_r2scan": {"lattice_angstrom": [[3.81, 3.81, 0.0], [-11.43, 7.62, 0.0], [6.739, -2.219, 37.864]], "species": ["Nb", "Nb", "Nb", "Nb", "Nb", "Nb", "Nb", "Nb", "Nb", "N", "N", "N", "N", "N", "N", "N", "N", "N", "Nb", "Nb", "Nb", "Nb", "Nb", "S", "S", "S", "S", "S", "Zn", "Zn", "Zn", "Zn", "Zn", "S", "S", "S", "S", "S", "Zn", "Zn", "Zn", "Zn", "Zn", "S", "S", "S", "S", "S", "Zn", "Zn", "Zn", "Zn", "Zn", "S", "S", "S", "S", "S", "Zn", "Zn", "Zn", "Zn", "Zn", "S", "S", "S", "S", "S", "Zn", "Zn", "Zn", "Zn", "Zn", "S", "S", "S", "S", "S", "Zn", "Zn", "Zn", "Zn", "Zn", "S", "S", "S", "S", "S", "Zn", "Zn", "Zn", "Zn", "Zn", "S", "S", "S", "S", "S", "Zn", "Zn", "Zn", "Zn", "Zn", "S", "S", "S", "S", "S", "Nb", "Nb", "Nb", "Nb", "N", "N", "N", "N", "N", "N", "N", "N", "N", "Nb", "Nb", "Nb", "Nb", "Nb", "Nb", "Nb", "Nb", "Nb", "N", "N", "N", "N", "N", "N", "N", "N", "N", "Nb", "Nb", "Nb", "Nb", "Nb", "Nb", "Nb", "Nb", "Nb", "N", "N", "N", "N", "N", "N", "N", "N", "N", "Nb", "Nb", "Nb", "Nb", "Nb", "Nb", "Nb", "Nb", "Nb", "N", "N", "N", "N", "N", "N", "N", "N", "N"], "cartesian_positions_angstrom": [[-2.013, 7.208, -14.398], [-7.94, 5.561, -14.354], [-10.12, 7.672, -14.345], [0.099, 4.987, -14.264], [-0.796, 2.183, -14.248], [2.055, 2.768, -14.198], [-7.311, 8.282, -14.235], [-3.104, 4.077, -14.193], [-5.197, 6.164, -14.262], [-7.528, 10.146, -13.148], [-3.335, 5.942, -13.209], [-4.198, 2.928, -13.006], [-8.436, 7.18, -12.986], [-5.44, 8.033, -13.144], [-6.319, 5.019, -12.983], [-1.312, 3.8, -12.983], [0.952, 1.601, -12.86], [1.76, 4.566, -12.974], [-1.611, 5.577, -12.036], [-5.739, 9.747, -12.017], [-3.731, 7.703, -11.991], [-0.366, 0.362, -11.944], [0.351, 3.382, -11.836], [-7.592, 9.777, -10.18], [-3.638, 5.785, -10.216], [-7.741, 5.631, -10.162], [0.02, 5.338, -10.13], [-0.067, 1.854, -9.916], [-5.671, 5.732, -8.906], [-9.446, 9.536, -8.743], [-5.759, 9.553, -8.711], [-1.88, 5.684, -8.717], [-2.007, 1.912, -8.649], [-5.687, 3.845, -7.476], [-5.729, 7.589, -7.462], [-9.484, 7.643, -7.392], [1.898, 3.792, -7.366], [-1.951, 3.811, -7.357], [-11.41, 7.625, -6.051], [-3.803, 7.622, -6.1], [-7.587, 7.612, -6.046], [-0.016, 3.801, -6.038], [-3.857, 3.819, -6.034], [0.0, 1.905, -4.714], [-7.62, 5.715, -4.714], [-7.62, 9.525, -4.714], [0.0, 5.715, -4.714], [-3.81, 5.715, -4.714], [-5.715, 9.525, -3.368], [-1.905, 5.715, -3.368], [-5.715, 5.715, -3.368], [-9.525, 9.525, -3.368], [-1.905, 1.905, -3.368], [-9.525, 7.62, -2.021], [-1.905, 7.62, -2.021], [-5.715, 7.62, -2.021], [1.905, 3.81, -2.021], [-1.905, 3.81, -2.021], [-3.81, 7.62, -0.674], [0.0, 3.81, -0.674], [-3.81, 3.81, -0.674], [-7.62, 7.62, -0.674], [0.0, 0.0, -0.674], [-7.62, 5.715, 0.674], [0.0, 5.715, 0.674], [-3.81, 5.715, 0.674], [-7.62, 9.525, 0.674], [0.0, 1.905, 0.674], [-1.905, 5.715, 2.021], [-9.525, 9.525, 2.021], [-1.905, 1.905, 2.021], [-5.715, 5.715, 2.021], [-5.715, 9.525, 2.021], [-1.905, 7.62, 3.368], [1.905, 3.81, 3.368], [-1.905, 3.81, 3.368], [-5.715, 7.62, 3.368], [-9.525, 7.62, 3.368], [0.0, 3.81, 4.714], [-7.62, 7.62, 4.714], [0.0, 0.0, 4.714], [-3.81, 3.81, 4.714], [-3.81, 7.62, 4.714], [-0.001, 5.719, 6.055], [-7.605, 9.522, 6.065], [0.032, 1.905, 6.048], [-3.837, 5.718, 6.044], [-7.638, 5.71, 6.059], [-1.933, 5.751, 7.374], [-1.872, 1.895, 7.374], [-5.737, 5.734, 7.412], [-9.503, 9.505, 7.438], [-5.718, 9.501, 7.462], [-1.917, 3.83, 8.678], [1.955, 3.828, 8.736], [-9.473, 7.607, 8.78], [-1.964, 7.632, 8.752], [-5.749, 7.58, 8.805], [-3.827, 3.771, 9.986], [0.012, 3.926, 9.987], [-7.553, 11.308, 10.129], [-3.87, 7.749, 10.145], [-7.635, 7.527, 10.284], [-0.098, 1.988, 11.225], [-3.608, 5.638, 11.443], [-0.017, 5.789, 11.479], [-7.587, 9.491, 11.512], [-7.607, 5.628, 11.646], [-1.782, 5.139, 13.132], [-4.644, 4.367, 13.291], [-5.888, 9.238, 13.374], [0.478, 2.723, 13.397], [-2.186, 6.789, 14.178], [0.044, 4.503, 14.271], [-2.991, 3.748, 14.3], [-7.114, 7.997, 14.367], [-10.102, 7.047, 14.369], [-5.116, 5.822, 14.481], [-0.782, 1.614, 14.393], [2.114, 2.424, 14.446], [-4.259, 8.789, 14.469], [-8.252, 6.842, 15.553], [-6.475, 4.514, 15.57], [-0.479, 6.151, 15.496], [1.87, 4.287, 15.502], [-1.33, 3.411, 15.569], [-5.457, 7.472, 15.712], [-3.265, 5.517, 15.622], [-7.715, 9.681, 15.606], [-10.488, 8.606, 15.62], [-5.864, 9.263, 16.823], [-6.759, 6.18, 17.056], [3.408, 3.713, 17.002], [-8.852, 8.371, 17.062], [-2.56, 2.08, 16.83], [0.374, 2.854, 16.887], [-4.584, 4.157, 16.763], [-1.652, 5.014, 17.042], [-3.76, 7.101, 17.102], [2.025, 2.569, 18.288], [-10.109, 6.912, 18.323], [0.166, 4.605, 18.286], [-1.029, 1.512, 18.236], [-1.878, 6.816, 18.279], [-3.057, 3.686, 18.237], [-4.372, 8.821, 18.38], [-5.026, 5.672, 18.314], [-7.054, 8.031, 18.239], [-7.708, 9.616, 19.614], [-8.357, 6.787, 19.61], [1.755, 4.15, 19.774], [0.835, 1.173, 19.401], [-0.383, 6.238, 19.719], [-1.189, 3.306, 19.4], [-6.394, 4.499, 19.669], [-3.211, 5.449, 19.489], [-5.474, 7.471, 19.632], [0.417, 2.792, 20.853], [3.618, 3.786, 20.92], [-1.69, 4.806, 20.868], [-2.378, 2.185, 20.898], [-3.848, 6.892, 20.943], [-4.547, 4.29, 20.941], [-5.892, 9.312, 20.858], [-6.674, 6.241, 20.882], [-9.022, 8.371, 20.899], [2.228, 2.513, 22.145], [-10.098, 7.008, 22.343], [0.087, 4.621, 22.134], [-0.866, 1.546, 22.271], [-2.052, 6.678, 22.134], [-2.995, 3.681, 22.319], [-4.2, 8.721, 22.175], [-5.207, 5.813, 22.383], [-7.187, 7.954, 22.207]]}}], "notes_on_the_results": {"why_null": "Values of rough_electron_barriers_at_the_semiconductors_upper_and_lower_faces_from_the_field_in_its_middle_eV that aren't known to be sound are left out.", "notes": ["in cells 1 and 2 the two interfaces together are rich in the semiconductor's anions, as the search could choose among a face's endings and add atoms; a real contact with fewer to draw on could have another barrier", "at this strain the contact's ideal crystal is unstable, and distorts in the cell as it does in the bulk; the interface energy is rough, since a thin film needn't distort just as that bulk does, and each 0.03 eV an atom between them is worth about 0.3 J/m², or 55% of the interface energy", "at electron barriers under 0.21 eV the Fermi level is inside r²SCAN's own conduction band, whose electrons may hold the barrier up", "the search could add or remove atoms at the chemical potentials given, as if from a reservoir, and the interface energy includes what that gained; had the two crystals been their only source, with pure elements left over, the same cells would give 1.57 J/m², or less if those elements reacted in turn", "the calculated gap is 0.2 to 0.4 eV narrower than the measured one"]}, "run_times": ["structure search with the learned potential PET-MAD, 5 runs (106 to 209 atoms): 320 to 1,108 s each on 16 vCPUs (AMD EPYC, Intel Xeon).", "r²SCAN relaxation in our DFT code, 2 runs (106 to 175 atoms): 546 to 1,125 s each on 16 vCPUs (AMD EPYC, Intel Xeon).", "r²SCAN single point in our DFT code (106 atoms): 401 s on 16 vCPUs (AMD EPYC).", "r²SCAN single point in our DFT code (175 atoms): 154 s on 16 vCPUs (AMD EPYC).", "relaxation of the strained bulk contact with the learned potential PET-MAD, 2 runs (2 atoms): 15 to 19 s each on 4 vCPUs (AMD EPYC).", "relaxations of a shaken bulk supercell with the learned potential PET-MAD, 2 runs (40 to 72 atoms): 44 to 58 s each on 16 vCPUs (AMD EPYC, Intel Xeon).", "r²SCAN relaxation of a bulk supercell of the contact in our DFT code, 2 runs (40 to 72 atoms): 163 to 403 s each on 16 vCPUs (Intel Xeon).", "r²SCAN single point of a bulk supercell of the contact in our DFT code, 4 runs (40 to 72 atoms): 28 to 216 s each on 16 vCPUs (AMD EPYC, Intel Xeon).", "r²SCAN single points of the bulk references in our DFT code (2 atoms): 8 s on 16 vCPUs (Intel Xeon)."]}